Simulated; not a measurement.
{"formula": "K3Pb2Cl8", "space_group": "P-1", "property": "refractive index and optical absorption", "method": {"name": "r²SCAN+rVV10 by independent particles, moved to HSE06's gap, without excitons, local fields, phonons or spin–orbit coupling", "program": "dft", "known_error": "We have no test on magnets, and in our tests on 54 other crystals with direct gaps over 1.2 eV, it missed the refractive index measured below the gap by 3% on average."}, "notes": ["The onsets share the error of HSE06's gap. We have no test on such magnets, and in our tests on 44 magnetic insulators of 3d metals HSE06 missed the measured gap by 0.7 eV on average.", "The remaining notes are on the crystal's structure and ground state.", "r²SCAN+rVV10 can choose the wrong magnetic order, or give one to a crystal that really has none."], "caution": "Some of these results are doubtful; see the notes after them.", "values": {"refractive_index_at_long_wavelengths": 1.79, "electronic_permittivity": 3.22, "refractive_index_at_589_nm": 1.8, "refractive_index_at_589_nm_by_polarisation": {"at 34° from c": 1.76, "at 39° from b": 1.79, "at 53° from b": 1.85}, "birefringence_at_long_wavelengths": 0.15, "birefringence_at_589_nm": 0.095, "abbe_number": null, "onset_of_direct_absorption_at_1_per_μm_eV": 0.95, "onset_above_band_gap_eV": 0.1, "onset_of_direct_absorption_at_10_per_μm_eV": 3.92, "direct_absorption_at_589_nm_per_μm": 0.45, "efficiency_of_an_ideal_solar_cell_0.5_μm_thick_by_direct_absorption_percent": 11.0}, "structure": {"cell": {"a": 8.508, "b": 8.82, "c": 8.733, "alpha": 60.51, "beta": 60.46, "gamma": 62.06}, "sites": [["K", "1a", 0, 0, 0], ["K", "1d", 0.5, 0, 0], ["K", "1g", 0, 0.5, 0.5], ["Pb", "1c", 0, 0.5, 0], ["Pb", "1e", 0.5, 0.5, 0], ["Cl", "2i", 0.2159, 0.2877, 0.785], ["Cl", "2i", 0.231, 0.2845, 0.2174], ["Cl", "2i", 0.2358, 0.7115, 0.7896], ["Cl", "2i", 0.2689, 0.7325, 0.2156]], "relaxed_in": "r²SCAN+rVV10", "starting_structure": "a calculated one from the Materials Project"}, "ground_state": {"method": "r²SCAN+rVV10", "program": "dft", "energy_above_hull_meV_per_atom": 107, "magnetic_order": "antiferromagnetic", "kind_of_order_is_decided_in_this_method": false}, "notes_on_the_results": {"notes": ["Every transition is moved up by 0.53 eV, which makes the least direct gap 0.95 eV, as in HSE06. The band gap in HSE06 is 0.85 eV, and without phonons nothing is absorbed between the two.", "The transition across r²SCAN+rVV10's least direct gap is weak: its Kane energy 2|p|²/m is 0.04 eV, as a mean over polarisations. The first transition at that point whose mean Kane energy is 1 eV or more lies 2.97 eV higher.", "Up to 8 eV, the mean ε₂, smoothed, has 6 peaks, of which the lowest in energy and the most prominent are 1.1 at 1.0 eV, 3.4 at 4.0 eV, 5.3 at 6.2 eV and 3.2 at 7.4 eV.", "Light of 589 nm lies above the direct gap, so the index there is the real part of a complex one, which we haven't tested and which can change fast with the wavelength. The mean index doesn't rise from 656 nm to 486, where it is 1.78 and 1.77, so it has no Abbe number.", "The mean indices, the absorption, its onsets and the efficiency are from n and k averaged over the three principal polarisations, whose permittivities are the eigenvalues of the complex tensor. The electronic permittivity is the mean of those eigenvalues in the static limit, and so needn't be the mean index squared. At 589 nm the three polarisations have indices of 1.76, 1.79 and 1.85, and coefficients 4πk/λ of 0.11, 0.87 and 0.36 per μm. Where the polarisations differ much, a real film or powder can be far from their mean, depending on its grains' size and orientation.", "Sunlight (AM1.5G) offers 52.3 mA/cm² above the band gap of 0.85 eV, of which a film 500 nm thick on a mirror, with no reflection at its front, absorbs 22.1 by direct transitions. With only the radiative loss of a perfect absorber with that gap, a film's efficiency would be 11.0%. That is as uncertain as the absorption near the edge.", "The shift exceeds the gap that it corrects, so the strength of the absorption near the edge is uncertain. Where that absorption is strong, the index is uncertain too, even at long wavelengths. In a magnet one shift for all transitions is crude, and those within an ion's own shell, which colour many such crystals, are missing. If p, d or f levels of Pb form a band edge, spin–orbit coupling mixes them, which can brighten a weak or forbidden transition, though not one that parity forbids.", "The remaining notes are on the crystal's structure and ground state.", "The magnetic order is undecided, since the lowest states are too close to rank with confidence. The spins lie 8.5 Å or more apart and hardly couple, so they would be paramagnetic at all but the lowest temperatures.", "The gap depends on the order: in r²SCAN+rVV10 and on the same k-points, another state, with a net moment of 1.0 μB per formula unit, has a gap that is 0.14 eV narrower.", "In r²SCAN+rVV10, a gap as narrow as this crystal's is often half the real one, or less.", "By the formula's charges, its Pb has a partly filled s shell, so in the real crystal those ions may split into two valences, and have no moments. In our tests the lowest forms of BaBiO₃, SrBiO₃ and BiO₂ had two Bi sites and no moments."]}, "run_times": {"this_property": ["HSE06 single point with band energies (26 atoms, 4 k-points, bands at 5 k-points, spin-polarised): 60 s on 32 vCPUs (AMD EPYC).", "r²SCAN+rVV10 single point with independent-particle optics, 2 runs (26 atoms, 45 k-points, spin-polarised): 2.1 min (1 k-point for the optics, 35 empty bands) and 66 min (160 empty bands) on 16 vCPUs (AMD EPYC).", "Together these used 19 vCPU-hours."]}}